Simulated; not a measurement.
{"formula": "YIr3Al2", "space_group": "P6/mmm", "property": "plasma frequency and Fermi velocity", "method": {"name": "r²SCAN", "program": "The DFT code and BoltzTraP2 26.3.1", "known_error": "In our tests on 28 metals, its plasma frequencies missed the measured ones by 13% in the median and were mostly too high, most of all in the magnets Fe and FeSn, at 1.7 and 2.6 times the measured."}, "notes": ["BoltzTraP2 interpolated the bands from 1098 irreducible k-points. The sums over the Fermi surface are at 300 K, without spin–orbit coupling. The plasma frequency is Drude's, unscreened. All electrons are taken to have one mean free path λ, which isn't calculated. Correlations that make electrons heavier are left out."], "values": {"plasma_frequency_eV": 4.82, "rms_fermi_velocity_1e5_m_per_s": 5.38, "resistivity_times_mean_free_path_1e-16_ohm_m2": 14.1, "lowest_plasma_frequency_eV": 2.62, "highest_plasma_frequency_eV": 7.47, "resistivity_times_mean_free_path_along_best_axis_1e-16_ohm_m2": 6.85, "resistivity_times_mean_free_path_along_worst_axis_1e-16_ohm_m2": 30.2}, "structure": {"cell": {"a": 5.534, "c": 3.812}, "sites": [["Y", "1a", 0, 0, 0], ["Ir", "3g", 0.5, 0, 0.5], ["Al", "2c", "1/3", "2/3", 0]], "relaxed_in": "r²SCAN", "starting_structure": "a calculated one from the Alexandria database"}, "ground_state": {"method": "r²SCAN", "program": "dft", "energy_above_hull_meV_per_atom": 100, "magnetic_order": "none"}, "notes_on_the_results": {"notes": ["The plasma frequency is 2.62 eV in the ab plane and 7.47 along c, with a root mean square of 4.82. On their own k-mesh, these sums have 0.52 states per eV and atom at the Fermi level.", "The resistivity times λ is 30.2 × 10⁻¹⁶ Ω m² in the ab plane and 6.85 along c, with a harmonic mean of 14.1."]}, "run_times": {"this_property": ["r²SCAN single point with band energies, 5 runs (6 atoms, 490 k-points): from 18 s (bands at 84 k-points) to 34 s (bands at 320 k-points) on 4 vCPUs (Intel Xeon), summing to 2.0 min.", "r²SCAN single point with band energies, 2 runs (6 atoms, 490 k-points): 8 s (bands at 429 k-points) and 18 s (bands at 1,098 k-points) on 16 vCPUs (Intel Xeon).", "BoltzTraP2, band interpolation and Boltzmann transport, 4 runs (6 atoms, 6 bands): from 5 s (84 irreducible k-points) to 13 s (1,098 irreducible k-points) on 4 vCPUs (Intel Xeon), summing to 31 s.", "Together these used 17 vCPU-minutes."]}}